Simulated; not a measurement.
{"formula": "Ni2Ge", "space_group": "Pnma", "property": "vacancy", "of": {"defect": "Ni vacancy", "site": ["Ni", "4c", 0.171, 0.25, 0.5604], "charge": 0}, "method": {"name": "r²SCAN supercell, relaxed in a fixed cell", "program": "dft", "known_error": "In 25 pure metals the vacancy's energy was 0.3 eV from the measured one on average and up to 1.1 eV off; no alloy or metallic compound was checked, and of magnetic compounds only two oxides, whose O vacancies were 0.3 and 0.9 eV too high."}, "notes": ["It is in a supercell of 72 atoms that repeats every 9.6 Å.", "In the compound the chemical potential of Ni is at most its element's, and wherever it is lower, the vacancy costs less by as much.", "An element's sites are numbered in the order in which the structure lists them."], "structure": {"cell": {"a": 5.096, "b": 3.788, "c": 7.183}, "sites": [["Ni", "4c", 0.0437, 0.25, 0.2072], ["Ni", "4c", 0.171, 0.25, 0.5604], ["Ge", "4c", 0.2124, 0.25, 0.8867]], "relaxed_in": "r²SCAN", "starting_structure": "a calculated one from the Materials Project"}, "values": {"formation_energy_with_its_atom_put_in_its_element_eV": 0.49, "the_same_with_no_atom_moved_eV": 0.73, "element_as": "ferromagnetic fcc Ni (space group Fm-3m)", "change_of_net_moment_muB": 0.0}, "ground_state": {"method": "r²SCAN", "program": "dft", "energy_above_hull_meV_per_atom": 3, "magnetic_order": "none"}, "notes_on_the_results": {"notes": ["Of the sites that DFT relaxed, the cheapest is Ni2.", "Relaxing moves the nearest atoms: 5 Ge by between 0.16 Å inwards and 0.02 Å outwards; 8 Ni by between 0.12 Å inwards and 0.05 Å outwards.", "A learned potential (PET-OMat) gave DFT its first guesses, and found no other low minimum by pushing the atoms around this vacancy. Also relaxed: Ni1, 0.13 eV higher (its largest move is Ge's 0.11 Å)."]}, "run_times": {"this_property": ["The learned potential PET-OMat, relaxations of a supercell with a vacancy (71 atoms, 2 defect positions): 24 s on 16 vCPUs (AMD EPYC).", "r²SCAN relaxation in a fixed cell, 3 runs (24 k-points, 4 steps): from 2.3 min to 3.4 min (both of those: 71 atoms) on 16 vCPUs, summing to 8.3 min.", "r²SCAN single point, 9 runs: from 70 s (12 atoms, 1,080 k-points) to 13 min (71 atoms, 180 k-points) on 16 vCPUs (AMD EPYC), summing to 41 min.", "r²SCAN single point (12 atoms, 144 k-points): 18 s on 4 vCPUs (AMD EPYC).", "Together these used 13 vCPU-hours.", "Its runs, timed or not, include those on the perfect crystal, but not any shared ones behind its element's energy."]}}